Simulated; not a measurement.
{"formula": "In6WO12", "space_group": "R-3", "property": "barrier to an ion's migration", "of": {"ion": "O", "charge": -2, "mechanism": "vacancy", "path": "the easiest that leads in all three directions"}, "method": {"name": "r²SCAN in a supercell, on paths from nudged elastic bands in the learned potential PET-MAD", "program": "The DFT code, with UPET 0.3.1 and ASE 3.30 for the paths", "known_error": "For doubly charged ions in crystals without moments we have compared only four barriers with measurements, which plain r²SCAN missed by 0.1 to 0.3 eV, three of them too low."}, "notes": ["The barrier is the least energy, above the lowest form of one isolated vacancy, at which the hops that were found join into one network in three directions. The energy to make the vacancy, its binding to other defects, and zero-point motion are left out.", "The supercell has 57 atoms and repeats every 9.0 Å, with the crystal's lattice held. The vacancy is made by removing O²⁻, against a uniform background charge, so no polaron goes with it.", "The potential's own figures come from structures that the learned potential PET-MAD relaxed and DFT didn't. The potential was trained on r²SCAN, and has no notion of charge.", "An element's sites are numbered in the order in which the structure lists them.", "The search follows a limited number of forms and hops, and can miss a lower path.", "Fixed settings of the search for hops, unless a run says otherwise: BFGS relaxes the defect's forms to 0.015 eV/Å or for 150 steps, whichever comes first. Each hop is first relaxed halfway along, in up to 5 of the roomiest ways past the atoms in between. Only hops that may bear on a barrier, and a few more, get a band, by one of those ways. Another way gets one only if its middle lies below that band's top, so a lower way can be missed. A band starts with 5 to 9 images between its ends, and has springs of 1 eV/Å² and the improved tangent. FIRE moves it to 0.3 eV/Å or for 25 steps, and then, with its top image climbing and looser limits for the others, to 0.04 eV/Å or for 80 steps. A band that passes a resting place is split there. A top image that hasn't settled is then moved on its own, by BFGS. A hop is given up if its ends relax to other places, if over 0.12 eV/Å is left on its top image, or if an atom jumps over 2.2 Å between images. In a larger cell BFGS relaxes each form and saddle to 0.01 eV/Å or for 110 steps, with a saddle kept from moving along its band. Any band still running 120 minutes into the search is stopped, and so is any relaxation at 180 minutes.", "Fixed settings of DFT's correction of a hop: it takes up to 10 quasi-Newton steps, which start from the potential's force constants and move no atom over 0.2 Å. They end once the next is predicted to change the energy by under 0.02 eV, or 0.06 after the last that is allowed, and that change is added. A saddle whose first forces reach 0.15 eV/Å (rms) is also tested by a step off it, if any step is left.", "The values leave out spin–orbit coupling.", "The remaining notes are on the crystal's structure and ground state.", "The gap in r²SCAN is typically 20 to 30% too narrow, by our tests."], "caution": "Some of these results are doubtful; see the notes after them.", "values": {"barrier_in_all_three_directions_eV": 0.98, "hops_calculated_in_DFT": [{"between": "O1 and O2", "length_Å": 2.92, "direction": "along ⟨2 −1 2⟩", "saddle_above_the_lowest_form_eV": 0.98}], "energy_above_the_lowest_form_eV": {"O1": 0.0, "O2": 0.45}, "neighbours_of_the_moving_ion": {"at_the_limiting_saddle": "2 In at 2.04 Å and 1 W at 2.38 Å", "nearest_other_atom_there": "O at 2.54 Å", "nearest_In_there_had_they_not_moved": "1.90 Å", "nearest_In_when_it_is_on_its_lattice_site": "4 at 2.07 to 2.25 Å"}, "by_the_learned_potential_alone": {"barrier_in_all_three_directions_without_size_correction_eV": 1.01, "energies_along_the_limiting_hop_without_size_correction_eV": [0.0, 0.09, 0.12, 1.01, 0.79, 0.52, 0.31], "limiting_hop_bows_by_Å": 0.7}}, "structure": {"cell": {"a": 9.517, "c": 8.951}, "sites": [["In", "18f", 0.0331, 0.2492, 0.6442], ["W", "3a", 0, 0, 0], ["O", "18f", 0.0167, 0.1766, 0.8813], ["O", "18f", 0.0193, 0.2186, 0.3945]], "relaxed_in": "r²SCAN", "starting_structure": "a measured one from the Crystallography Open Database"}, "ground_state": {"method": "r²SCAN", "program": "dft", "energy_above_hull_meV_per_atom": 7, "magnetic_order": "none"}, "notes_on_the_results": {"notes": ["As the potential relaxes it in this supercell, without DFT, the vacancy is lowest at O1. It is 0.30 eV higher at O2.", "The path also needs 2 other kinds of hop, with lower saddles, which this calculation left to the potential.", "The barrier isn't corrected for the strain between the defect and its periodic copies, which is often worth 0.1 eV. The potential's correction, from a cell of 171 atoms (13.1 Å), wasn't applied, since its energies shift there against each other by up to 0.27 eV, which for an anion's vacancy may come from a change of its charge in the potential, and not from strain. By a sum over point charges, the charge's interaction with its copies makes the barrier too high by about 1.9 eV divided by the static permittivity, which wasn't calculated.", "On the potential's vacancy and saddle, r²SCAN found forces of 0.10 eV/Å (rms). Relaxing them in r²SCAN moved atoms by up to 0.06 Å. That took 1 step for the vacancy and 1 step for the saddle.", "Of 14 candidate hops, the potential has a finished band for 9. With no correction for the cell's size, it has the limiting hop's top at 1.01 eV. The lowest hops that this calculation left to the potential are one from O1 to O1, of 2.78 Å in the ab plane, with its top at 0.14 eV; one from O1 to O1, of 2.66 Å, at 0.27 eV; one from O1 to O2, of 3.07 Å, at 0.64 eV. Those with no finished band include one from O2 to O2, of 3.46 Å in the ab plane, whose roughly relaxed middle lies at 1.62 eV.", "The easiest path takes 0.98 eV, by a calculation that rests partly on structures which only the potential relaxed.", "In the supercell the potential has 1.01 eV for the saddle that limits its own easiest path, and on the same structures, with no atom moved, a second potential, PET-OMat, has 1.03 eV."]}, "run_times": {"this_property": ["The learned potential PET-MAD, relaxations and nudged elastic bands for a vacancy's hops, then single points of the smaller cell in PET-OMat (56 atoms, at least 9 paths, minima and saddles relaxed again with 170 atoms): 28 min on 16 vCPUs (AMD EPYC).", "The learned potential PET-MAD, finite-difference Hessian to precondition DFT's steps, 3 runs (56 atoms): 41 to 43 s each on 4 vCPUs (Intel Xeon), summing to 2.1 min.", "r²SCAN single point, 6 runs (56 atoms, 1 k-point, charged cell): 13 to 29 s each on 4 vCPUs, summing to 2.1 min.", "Together these used 7.6 vCPU-hours."]}}